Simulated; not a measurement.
{"formula": "Sr3Ga4O9", "space_group": "P-1", "property": "point defect", "of": {"defect": "Mg on Ga's site", "site": ["Ga", "2i", 0.3906, 0.1709, 0.8006]}, "method": {"name": "r²SCAN supercell at one k-point, searched from several starting structures in PBEsol, relaxed in VASP, given its energies by single points in our DFT code, corrected for its size, and set against HSE06's band edges, with VASP's changes of energy in a larger supercell of 256 atoms", "program": "VASP 6.6.1 for the supercells' structures, with our DFT code for their energies, our DFT code for the band edges and the permittivity, and pydefect 0.10.1 for the correction", "known_error": "Twenty-four acceptors' levels were 0.26 eV from measured ones on average, and mostly too deep, and localised holes were up to 0.8 eV too deep; formation energies were 0.5 eV off for Schottky and Frenkel pairs, nearly all in halides, and a like calculation of neutral oxygen vacancies was 0.8 eV off; those tests had no larger supercell, with which 21 acceptors' error fell from 0.22 to 0.16 eV. All those tests but the oxygen vacancies' had VASP's energies for the supercells, and not our DFT code's. The cells weren't relaxed again in our DFT code, which would usually change the energies only slightly. A capture's relaxation and emission peak are more sensitive to that."}, "notes": ["The remaining notes are on the crystal's structure and ground state.", "The gap in r²SCAN is typically 20 to 30% too narrow, by our tests."], "caution": "Some of these results are doubtful; see the notes after them.", "structure": {"cell": {"a": 6.752, "b": 8.037, "c": 9.721, "alpha": 85.1, "beta": 72.56, "gamma": 74.36}, "sites": [["Sr", "2i", 0.0587, 0.0521, 0.1889], ["Sr", "2i", 0.1855, 0.5684, 0.177], ["Sr", "2i", 0.3132, 0.2148, 0.4605], ["Ga", "2i", 0.2511, 0.7496, 0.4434], ["Ga", "2i", 0.3355, 0.5515, 0.7336], ["Ga", "2i", 0.3906, 0.1709, 0.8006], ["Ga", "2i", 0.4388, 0.8055, 0.919], ["O", "2i", 0.0195, 0.8168, 0.3761], ["O", "2i", 0.206, 0.3734, 0.7632], ["O", "2i", 0.2171, 0.7409, 0.6383], ["O", "2i", 0.2425, 0.0155, 0.8984], ["O", "2i", 0.292, 0.2423, 0.2027], ["O", "2i", 0.3016, 0.6359, 0.9123], ["O", "2i", 0.377, 0.5223, 0.371], ["O", "2i", 0.4104, 0.801, 0.1143], ["O", "2i", 0.4368, 0.8973, 0.3849]], "relaxed_in": "r²SCAN", "starting_structure": "a calculated one from the Materials Project"}, "values": {"host_band_gap_eV": 4.64, "stable_charges": [1, 0, -1], "transition_levels": [{"charges": "+1/0", "above_valence_band_eV": null, "below_conduction_band_eV": null}, {"charges": "0/-1", "above_valence_band_eV": 1.53, "below_conduction_band_eV": 3.11, "kind": "hole localised at the defect"}], "formation_energy_with_fermi_level_at_valence_band_top_eV": {"+1": 1.49, "0": 1.51, "-1": 3.04}, "formation_energy_with_fermi_level_in_mid_gap_eV": 0.72, "growth_for_these_energies": {"favours_the_defect": "most", "chemical_potentials_from_elements_at_0_K_eV": {"Mg": -4.85, "Ga": -4.06}, "in_equilibrium_with": ["O₂ gas at 1000 K and 1 bar", "solid MgO from the Materials Project", "solid Sr₂Ga₂O₅ from the Materials Project"]}, "unpaired_electrons": {"+1": 0, "0": 1, "-1": 0}, "capture_of_a_carrier": {"charge_before": 0, "captures": "electron", "zero_phonon_line_eV": 3.11, "relaxation_energy_eV": 1.21, "mean_phonon_energy_meV": 44, "huang_rhys_factor": 27.8, "classical_barrier_to_nonradiative_capture_eV": 0.74, "emission_peak_if_radiative_eV": 1.89, "emission_width_at_300_K_eV": 0.65}}, "ground_state": {"method": "r²SCAN", "program": "our DFT code", "energy_above_hull_meV_per_atom": 0, "magnetic_order": "none"}, "notes_on_the_results": {"notes": ["Charges from +1 to −1 were calculated, in a supercell of 96 atoms whose images lie 11.8 Å apart. There, at one mean-value k-point, away from Γ, VASP relaxed 59 defect structures with PBEsol, and then, with r²SCAN, the best at each charge that the defect held. A relaxation stops, often at its first step in the second functional, once it is predicted to gain under 4 meV more in the first or 8 meV in the second, and that gain is counted. One that runs out of steps may have up to 50 meV left. The size correction (after Kumagai and Oba) uses a static permittivity of 8.3 to 10.1 by axis. Each of three sites of Ga had its own search through the charges. The numbers here are for the site Ga3, on which the defect costs least in r²SCAN, to within 0.05 eV, at a charge of 0. Of the four sites that Ga has, only three were calculated.", "Aligned by the mean electrostatic potential, HSE06's valence-band top lies 0.77 eV below r²SCAN's, and its conduction-band bottom 0.33 eV above r²SCAN's, whose gap is 3.53 eV with the supercell's settings. Unless it is said below, a deep level stays put while those edges move, so its depth changes by that edge's shift.", "The formation energies and levels are from single points in our DFT code with r²SCAN, at the same k-point, on the structures that VASP relaxed: the perfect cell's and the defect's at charges of +1, 0 and −1, and also as the trapped hole distorts it. The elements' energies are our DFT code's too, as the chemical potentials are. The structures, the spins, the orbitals that decide which states count, the changes in the larger supercell and the relaxation that follows a capture are VASP's. So are r²SCAN's own gap and band edges above, and the energy by which the perfect crystal traps a carrier, which therefore compares only roughly with the energies here. Any other structure's energy is VASP's, plus the two codes' difference at the nearest of those charges.", "With r²SCAN, VASP also relaxed the states that are stable or nearly so in a larger supercell, of 256 atoms whose images lie 15.7 Å apart, and corrected them likewise. That changed their energies by 0.00 eV at +1, +0.02 eV at 0 with the hole trapped and 0.00 eV at −1. The results include those changes, while the structures, the relaxation that follows a capture and any other state's energy are the first cell's. Counting from the valence-band top, the first cell alone gave (+1/0) unsettled at 0.00 eV; (0/−1) at 1.55 eV.", "The level (+1/0) isn't settled, since if the localised hole comes out too deep, it comes out too near the valence band. The crossing (+1/−1) doesn't depend on that, and lies 0.78 eV above the valence-band top. At the level (0/−1) the hole is localised on a single O (one with 1 Ga and 3 Sr neighbours). Its energy is taken from the orbital that it empties, in the distorted cell with that orbital filled, since r²SCAN would spread it out, and moves with the valence-band top from r²SCAN to HSE06.", "At a charge of −1, it has 4 O at 1.94 Å, where Ga had 4 O at 1.83 to 1.86 Å. At a charge of +1, it has 4 O at 1.86 to 1.99 Å, where Ga had 4 O at 1.83 to 1.86 Å, and lies 0.4 Å off the site, and one O atom has moved 0.9 Å off its site, and two O have formed a bond of 1.52 Å. At a charge of 0 the defect has the localised hole. 85% of its orbital is on one O. The O's bond to Ga, of 1.82 Å, lengthens by 0.07 Å, and its 3 bonds to Sr, of 2.37 to 2.66 Å, lengthen by between 0.16 and 0.45 Å. The O moves 0.28 Å relative to those neighbours.", "At a charge of 0 the defect can capture an electron from the conduction-band bottom, which frees 3.11 eV. The atoms then move, by 4.2 amu^½ Å in mass-weighted distance, and give 1.21 eV to phonons, so the emission peaks at 1.89 eV. Of that relaxation, 0.35 eV is the correction for the cell's size, mostly for the ions' polarisation beyond it. The motion and its forces are only those within the cell. By the forces that set off that motion, the phonons' mean energy is 44 meV, and so the Huang–Rhys factor is 28. That makes the band 0.54 eV wide at half its height in the cold, and 0.65 eV at 300 K. The two states' parabolas cross 0.74 eV up, which is the classical barrier to capture without light. Any error in HSE06's gap passes into these energies. Stiff modes rule the phonons' mean energy, so the Huang–Rhys factor is a lower bound. In our tests in GaN, this method's emission peaks were 0.15 to 0.9 eV too low.", "The levels on the other sites are only for information, and are from r²SCAN's energies in the first supercell, counted from HSE06's valence-band top. On Ga2 it costs 0.19 eV more in mid-gap, and has (+1/−1) at 1.04 eV. On Ga1 it costs 0.33 eV more in mid-gap, and has (+1/0) at 1.13 eV; (0/−1) at 1.48 eV.", "By this method a hole also traps itself in the perfect crystal, by 1.07 eV, so no more than the rest of its depth binds it to the defect.", "These numbers aren't settled, and are only for information. Counted from the valence-band top, the runs put the level (+1/0) at 0.03 eV.", "O₂ is taken as no richer than at 1000 K and 1 bar, and all else is at 0 K. With the Fermi level less than 1.60 eV below the conduction-band bottom its energy is below zero, so it would form until it had pushed the Fermi level back.", "This Mg has no valence electron left to give once the defect's charge is −1, so at +1 the further holes are on the host's atoms. Only the nearest neighbours are listed, so longer bonds may be left out. An element's sites are numbered in the order in which the structure lists them. HSE06 often makes so wide a gap too narrow, by a few tenths of an eV or, in the widest, by over 2 eV, so levels may lie further from one edge or both than is given, and one just inside the true gap may be missed. The edges' error also passes into the formation energies of charged states, and of those with a shallow or localised carrier."]}, "run_times": {"this_property": ["Our DFT code, r²SCAN single point (32 atoms, 24 k-points): 13 s on 4 vCPUs (Intel Xeon 6975P-C).", "Our DFT code, HSE06 single point with band energies (32 atoms, 12 k-points, bands at 7 k-points): 5.2 min on 16 vCPUs (AMD EPYC).", "Our DFT code, r²SCAN single point with band energies (32 atoms, 60 k-points, bands at 4 k-points): 36 s on 4 vCPUs (AMD EPYC 9R45).", "Our DFT code, r²SCAN DFPT Γ-point phonons, permittivity and Born charges with their ground state (32 atoms, 24 k-points, further k-points of its own for the field's response): 2.4 min on 16 vCPUs (AMD EPYC).", "pydefect, finite-size charge corrections, 66 runs: 2 to 5 s each on 4 vCPUs, summing to 3.0 min.", "Our DFT code, r²SCAN single point, 5 runs (96 atoms, 1 k-point): from 39 s (charged cell) to 2.4 min (spin-polarised) on 4 vCPUs (Intel Xeon), summing to 5.7 min.", "Our DFT code, r²SCAN single point with band energies (32 atoms, 60 k-points, bands at 13 k-points): 1.9 min on 4 vCPUs (Intel Xeon).", "Its runs, timed or not, include those on the perfect crystal, and any on an element, but not those behind its hull of competing phases."]}}